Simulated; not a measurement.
{"property": "capture of carriers at a defect's level", "host": "SiGe, ordered as zinc blende (the real alloy is random)", "formula": "SiGe", "space_group": "F-43m", "defect": "C on a site of Si next to P on a site of Ge", "symbol": "C_Si–P_Ge", "level": "(+1/0)", "series": ["Capture at the levels of C_Si–P_Ge in SiGe, ordered as zinc blende (the real alloy is random)", "Capture at the (+1/0) level of C_Si in SiGe, ordered as zinc blende (the real alloy is random), alone and with a neighbouring defect", "Capture at the (+1/0) level of P_Ge in SiGe, ordered as zinc blende (the real alloy is random), alone and with a neighbouring defect"], "method": "Every value is calculated by DFT, and not measured, in our plane-wave PAW DFT code. Each is under its method's name: the screened hybrid HSE06; DD-r²SCAN, which is r²SCAN with a share of 1/ε∞ = 0.081 of unscreened exact exchange; the middle-range hybrid HISS; or plain r²SCAN, whose gap is too narrow. The cell has 216 sites, on r²SCAN's lattice, with a shifted 2×2×2 k-mesh and smooth cutoffs centred on 390 eV (HSE06, DD-r²SCAN, HISS and r²SCAN). The defect's runs and the band edges take large frozen cores for Ge. Each charge's start came from a search of many sites, shapes and spins in r²SCAN and HSE06, on an earlier build. HSE06 relaxed those starts. To find two states that a downhill path joins, one charge's structure is then given the other charge and relaxed. Each method relaxed both states at those spins, and followed each along the line through the minima, with closed shells kept unpolarised. Lower electronic states were searched for at both minima's structures, and not at the other points. The points take a looser SCF tolerance than the default, which moved a test's energy by under 0.2 meV. Where the carrier leaves its orbital on the defect, the difference of the two curves is extended as a straight line. Levels have Kumagai and Oba's correction (Phys. Rev. B 89, 195205), and count from that method's own band edges. Cross-sections follow Alkauskas, Yan and Van de Walle (Phys. Rev. B 90, 075202), on each method's anharmonic curves. All take HSE06's electron–phonon coupling with the bands within 26 meV of the edge, uncorrected for the cell's charge, and a point charge's Sommerfeld factor at HSE06's harmonic mean mass. That analysis is by our own code. There is no spin–orbit coupling, dispersion term, vibrational entropy or narrowing of the gap by vibrations.", "lab_check": {"result": "This kind missed most of the marks that were set before it was compared with measurements. Only its levels passed. The figures are HSE06's, mostly for Si, Ge and GaN, and no gate oxide or silicon nitride was checked.", "levels": "Passed in HSE06 and DD-r²SCAN, and missed in the other two. 55 of 57 were found, and missed by 0.13 eV on average (10% of the gap), and by up to 0.67. DD-r²SCAN's missed by 0.13, HISS's by 0.18 and r²SCAN's by 0.28. Differences within a host missed by 0.14 eV, which is 90% of their mean size, though those over 0.2 eV had the right sign in 93% of pairs. The only three in oxides (Ga₂O₃ and ZnO) were all about 0.4 eV too shallow (34 to 71% of their depth). HSE06's gaps of GaN and AlN are 8% too narrow, and the other hybrids' 5 to 16% too wide. Oxides' gaps may be further off.", "relaxation_energies": "Missed. 20 were too large by 0.17 eV on average (53% of the measured mean), as an offset and not a factor, and the other hybrids' were larger still. In GaN about 0.07 eV of that comes from how the measured ones are defined. Changes within a host were good to 28%, and those over 0.1 eV had the right sign in 96% of pairs. Ten phonon energies were 37% too low, largely as they leave out the ions beyond the cell.", "light": "Missed. All 16 energies were too low, by 0.45 eV on average (17%; DD-r²SCAN's missed by 12% and HISS's by 11%) and by up to 1.3 in ZnO, though changes over 0.2 eV within a host all had the right sign. Ten widths in GaN were within 11% on average, but their order was unreliable.", "cross_sections": "Missed badly. 30 of 44 got a value. The 16 that release under three times their relaxation energy were off by a median factor of 10, and by up to 10⁵. The other 14 were off by a median factor of about 6,000, and by up to 10¹⁰ or more, nearly all too low, as were all 7 at attractive centres.", "barriers": "Missed. The cross-sections' own had a value for only 11, which missed by 0.02 eV on average, or as much as their size. Of the 16 classical barriers on the curves, 8 were under 0.1 eV, and the rest were 0.12 to 2.3 eV. So a high barrier or a small cross-section here doesn't show that the real capture is slow."}, "known_error": "A random sample, of 69 levels of 25 defects, was repeated in HSE06 in a cell about twice as large, at one k-point. In gaps over 2 eV the levels moved by 0.3% of the gap on average, the relaxation energies by 1.5% of their mean and the barriers by 5% of theirs. In narrower gaps those were 1.3%, 7% and 27%, the last mostly in a few cases. Cross-sections typically moved under twofold, but at worst by over 10⁵ (in Ge). By the later, fuller set of those repeats, about one in nine distances between the minima, and one in seven Huang–Rhys factors, moved by 10% or more. Searching 26 crossings in all coordinates changed their barriers by about 20% of their mean, and lowered 5 by over 0.1 eV. In a small cell, VASP's HSE06 repeated 172 sums of the two relaxation energies to 0.3% of their mean in the wider gaps, and to 0.5% in the narrower. In one more it ended in another electronic state, and was 55% higher. A barrier that rests on an extended curve is rough. Searching 61 defects again, with three times the random moves, found a lower state at 7 of their 183 stable charges (4%).", "definitions": "Q is the mass-weighted distance along the straight line from the higher charge's minimum (x = 0) to the lower's (x = 1). A charge's relaxation energy is its energy at the other's structure above its own minimum. Its phonon energy is from the cell's curvature along Q about that minimum, and its Huang–Rhys factor counts the phonons in its relaxation. A barrier on the curves is the least classical energy at which the two states meet, with the carrier at its band's edge. Tunnelling or a crossing off the line can make a real activation energy far lower, and a repulsive centre's field adds to it. Marcus's is (released − λ)²/4λ, for the mean relaxation energy λ, where the two are within twofold. A capture is inverted if it releases more than the final charge's relaxation energy. Light's energies are vertical ones, between the level and that band's edge. They're given where they lie in the gap and both charges keep the carrier on the defect, and don't show that it glows. A width is at half height, for a Gaussian. It takes one vibration along the line for all those in the cell, and so is narrower than they would give wherever soft and stiff ones both take part. A cross-section is for direct capture by many phonons alone, into one final structure, and is the coefficient over √(3kT/m), with the density-of-states mass. It leaves out capture through excited or hydrogen-like states, other vibrations, Auger capture and light, so a real one can be far larger. The carrier is taken to be in its band, though many oxides trap holes by themselves. A host's atom between the sites, with an empty site beside it, has sometimes just swung aside by about 1 Å, with its bonds whole. A small v is a vacancy.", "notes_with_values_in_HSE06_unless_they_name_another_method": ["Some of these results are doubtful; see the notes after them."], "band_gap_eV": {"HSE06": 1.09, "DD-r²SCAN": 1.1, "HISS": 1.35, "r²SCAN": 0.77}, "level_above_valence_band_eV": {"HSE06": 0.61, "DD-r²SCAN": 0.44, "HISS": 0.61, "r²SCAN": 0.31}, "distance_between_the_minima_u½Å": {"HSE06": 5.47, "DD-r²SCAN": 5.46, "HISS": 5.66, "r²SCAN": 5.36}, "longest_move_of_an_atom_Å": {"HSE06": 0.7, "DD-r²SCAN": 0.71, "HISS": 0.73, "r²SCAN": 0.7}, "states": [{"charge": 1, "net_spin_μB": 0, "structure_in_HSE06": "One P lies 0.33 Å from a 4-fold site of Ge, with 1 C at 1.95 Å and 3 Si at 2.40 Å. One C lies on a 4-fold site of Si, with 1 P at 1.95 Å and 3 Ge at 2.14 Å. Those two atoms are 1.95 Å apart.", "relaxation_energy_eV": {"HSE06": 0.87, "DD-r²SCAN": 0.72, "HISS": 0.94, "r²SCAN": 0.63}, "phonon_energy_meV": {"HSE06": 39, "DD-r²SCAN": 38, "HISS": 41, "r²SCAN": 37}, "Huang_Rhys_factor": {"HSE06": 22.0, "DD-r²SCAN": 19.0, "HISS": 23.0, "r²SCAN": 17.0}}, {"charge": 0, "net_spin_μB": 1, "structure_in_HSE06": "One P lies on a 4-fold site of Ge, with 3 Si at 2.29 Å. One C lies 0.58 Å from a 4-fold site of Si, with 3 Ge at 2.00 Å. Those two atoms are 3.01 Å apart.", "relaxation_is_a_rough_one_from_an_extended_curve_in": "HSE06, DD-r²SCAN, HISS and r²SCAN", "relaxation_energy_eV": {"HSE06": 0.63, "DD-r²SCAN": 0.71, "HISS": 0.95, "r²SCAN": 0.58}, "phonon_energy_meV": {"HSE06": 17, "DD-r²SCAN": 18, "HISS": 20, "r²SCAN": 18}, "Huang_Rhys_factor": {"HSE06": 36.0, "DD-r²SCAN": 39.0, "HISS": 48.0, "r²SCAN": 33.0}}], "electron_capture": {"reaction": "C_Si–P_Ge(+1) + e⁻ → C_Si–P_Ge(0)", "centre": "attractive", "energy_released_eV": {"HSE06": 0.48, "DD-r²SCAN": 0.66, "HISS": 0.74, "r²SCAN": 0.47}, "barrier_rests_on_an_extended_curve_in": "HSE06, DD-r²SCAN, HISS and r²SCAN", "barrier_on_the_curves_eV": {"HSE06": 0.03, "DD-r²SCAN": 0.0, "HISS": 0.04, "r²SCAN": 0.02}, "Marcus's_barrier_eV": {"HSE06": 0.02, "DD-r²SCAN": 0.0, "HISS": 0.01, "r²SCAN": 0.01}, "no_cross_section": "No usable electron–phonon coupling was obtained."}, "hole_capture": {"reaction": "C_Si–P_Ge(0) + h⁺ → C_Si–P_Ge(+1)", "centre": "neutral", "energy_released_eV": {"HSE06": 0.61, "DD-r²SCAN": 0.44, "HISS": 0.61, "r²SCAN": 0.31}, "barrier_on_the_curves_eV": {"HSE06": 0.07, "DD-r²SCAN": 0.11, "HISS": 0.12, "r²SCAN": 0.14}, "Marcus's_barrier_eV": {"HSE06": 0.01, "DD-r²SCAN": 0.03, "HISS": 0.03, "r²SCAN": 0.04}, "no_cross_section": "No usable electron–phonon coupling was obtained."}, "agreement_between_methods": {"the_level_lies": {"in the gap's upper half": "HSE06", "in the gap's lower half": "DD-r²SCAN, HISS and r²SCAN"}, "the_lower_barrier_on_the_curves_is": {"neither, within 0.05 eV or both too high": "HSE06", "the electron's": "DD-r²SCAN, HISS and r²SCAN"}, "the_electron's_capture_is": {"not inverted": "HSE06, DD-r²SCAN, HISS and r²SCAN"}, "the_hole's_capture_is": {"not inverted": "HSE06, DD-r²SCAN, HISS and r²SCAN"}, "range_of_λ_among_the_hybrids_as_percent_of_its_mean": 29}, "atoms_in_HSE06": {"orbital_that_takes_the_carrier": "By Löwdin's projections at x = 0.5 and one k-point, which can make like atoms differ, it has 37% on C1 (mostly p) and 19% on P1 (mostly p), and 8% on the half of the atoms that is furthest from the defect.", "bonds_and_near_distances_that_change_most_Å_from_+1_to_0": ["P1–C1 1.946 → 3.011", "Ge3–C1 2.136 → 2.000", "Ge1–C1 2.136 → 2.000", "Ge2–C1 2.136 → 2.000", "Si1–P1 2.402 → 2.292", "Si3–P1 2.402 → 2.292"], "columns": "atom | place at x = 0, in Å from the defect's middle | move to x = 1, in Å | moments at x = 0 and 1, in μB", "nearest_atoms": ["P1 | 0.56 0.56 -0.56 | 0.21 0.21 -0.21 | 0.00 0.07", "C1 | -0.56 -0.56 0.56 | -0.41 -0.41 0.41 | 0.00 0.56", "Ge1 | -1.83 0.61 1.83 | -0.10 -0.10 0.10 | 0.00 0.03", "Ge2 | 0.61 -1.83 1.83 | -0.10 -0.10 0.10 | 0.00 0.03", "Ge3 | -1.83 -1.83 -0.61 | -0.10 -0.10 0.10 | 0.00 0.03", "Si1 | 2.04 2.04 0.62 | 0.08 0.08 -0.12 | 0.00 0.01", "Si2 | -0.62 2.04 -2.04 | 0.12 0.08 -0.08 | 0.00 0.01", "Si3 | 2.04 -0.62 -2.04 | 0.08 0.12 -0.08 | 0.00 0.01"]}, "curves_in_HSE06": {"columns": "x | Q in u½Å | the cell's energy in eV above its own minimum, of C_Si–P_Ge(+1) | of C_Si–P_Ge(0). Brackets mark a point that the curve leaves out, as one charge's electrons are changing their state there or before it, and a dash one that wasn't obtained.", "points": ["-0.46 | -2.51 | 2.688 | –", "-0.37 | -2.04 | 1.464 | (1.907)", "-0.27 | -1.49 | 0.621 | (1.104)", "-0.22 | -1.21 | 0.362 | (0.852)", "0.00 | 0.00 | 0.000 | (0.442)", "0.17 | 0.91 | 0.095 | (0.399)", "0.33 | 1.82 | 0.280 | 0.331", "0.50 | 2.73 | 0.471 | 0.221", "0.67 | 3.65 | 0.632 | 0.109", "0.83 | 4.56 | 0.760 | 0.029", "1.00 | 5.47 | 0.867 | 0.000", "1.37 | 7.49 | (1.159) | 0.158", "1.71 | 9.38 | (1.663) | 0.609", "2.07 | 11.34 | (2.475) | 1.410", "2.44 | 13.35 | – | 2.608"]}, "host_crystal": {"primitive_cell_Å": ["2.7734 -2.7734 0.0000", "-2.7734 0.0000 -2.7734", "2.7734 2.7734 0.0000"], "supercell_matrix": [[3, 6, 3], [3, 0, 3], [3, 0, -3]], "nearest_image_Å": 16.6, "means_over_directions_in_HSE06": {"optical_permittivity": 12.37, "static_permittivity": 12.4}, "masses_of_one_band_and_valley_in_HSE06": {"electron": {"density_of_states": 0.33, "harmonic_mean": 0.26}, "hole": {"density_of_states": 0.46, "harmonic_mean": 0.16}}}, "notes_on_the_results": {"notes_with_values_in_HSE06_unless_they_name_another_method": ["The search for starts, in HSE06 or r²SCAN, met a state well under its own lowest C_Si–P_Ge(+1), at this charge or another, in which the host had rearranged further or another defect had formed. That state wasn't taken as a start.", "At the other charge's structure C_Si–P_Ge(+1) has a lower electronic state than the one whose values are given: by 0.11 eV in DD-r²SCAN (net spin 0.5 μB), 0.11 eV in HISS (net spin 0.5 μB) and 0.10 eV in r²SCAN (net spin 0.5 μB).", "The search for starts, in HSE06 or r²SCAN, met a state well under its own lowest C_Si–P_Ge(0), at this charge or another, in which the host had rearranged further or another defect had formed. That state wasn't taken as a start.", "In the search for starts this pair at +1 lay above its separated parts at every Fermi level, so there it isn't bound, and would last only while they can't move.", "In HSE06, DD-r²SCAN, HISS and r²SCAN the curves leave out one or more points at or between the minima, from where the energy or slope breaks from their trend, so barriers beyond that are less sure.", "In HSE06, DD-r²SCAN, HISS and r²SCAN an atom moves by over 0.6 Å, so one straight vibration describes the change only roughly."]}, "run_times": ["HSE06 relaxation and search for lower electronic states in our DFT code, 3 runs (216 atoms): 42 to 47 s each on one H100.", "HSE06 in our DFT code: both charges' relaxations, the points of both curves, and the searches for lower electronic states (216 atoms): 494 s on one H100.", "HSE06 relaxation of the perfect supercell, and band edges in the primitive cell, in our DFT code (216 atoms): 18 s on one H200.", "HSE06 electron–phonon couplings with the band edges in our DFT code (216 atoms): 133 s on one H100.", "DD-r²SCAN in our DFT code: both charges' relaxations, the points of both curves, and the searches for lower electronic states (216 atoms): 630 s on one H100.", "DD-r²SCAN relaxation of the perfect supercell, and band edges in the primitive cell, in our DFT code (216 atoms): 28 s on one H200.", "HISS in our DFT code: both charges' relaxations, the points of both curves, and the searches for lower electronic states (216 atoms): 677 s on one H100.", "HISS relaxation of the perfect supercell, and band edges in the primitive cell, in our DFT code (216 atoms): 36 s on one H200.", "r²SCAN in our DFT code: both charges' relaxations, the points of both curves, and the searches for lower electronic states (216 atoms): 3,591 s on 32 vCPUs (AMD EPYC 9755).", "r²SCAN relaxation of the perfect supercell, and band edges in the primitive cell, in our DFT code (216 atoms): 45 s on 32 vCPUs (AMD EPYC)."]}